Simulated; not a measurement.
{"formula": "CsLuP2Se7", "space_group": "C2", "property": "relaxed structure and formation energy", "method": {"name": "r²SCAN+rVV10", "program": "dft"}, "notes": ["The hull is built from a list of measured and predicted phases of these elements, in the same method. Most of those were relaxed by a learned potential and then loosely by DFT, which in a few left the potential's cell as it was.", "A label such as Se1 counts that element's sites, in the structure's order.", "Our list of phases has no other structure of this formula, so none was compared.", "The gap in r²SCAN+rVV10 is typically 20 to 30% too narrow, by our tests."], "structure": {"cell": {"a": 9.312, "b": 10.425, "c": 6.866, "beta": 99.34}, "sites": [["Cs", "2a", 0, 0, 0], ["Lu", "2b", 0, 0.6098, 0.5], ["P", "4c", 0.1936, 0.2554, 0.5938], ["Se", "2b", 0, 0.1181, 0.5], ["Se", "4c", 0.1253, 0.4173, 0.7579], ["Se", "4c", 0.1626, 0.6366, 0.1956], ["Se", "4c", 0.2088, 0.789, 0.6693]], "relaxed_in": "r²SCAN+rVV10", "before_relaxation": {"source": "a calculated one from the Open Quantum Materials Database", "space_group": "C2", "cell": {"a": 9.451, "b": 10.677, "c": 7.182, "beta": 99.2}, "sites": [["Cs", "2a", 0, 0, 0], ["Lu", "2b", 0, 0.5975, 0.5], ["P", "4c", 0.1956, 0.2446, 0.5882], ["Se", "2b", 0, 0.1121, 0.5], ["Se", "4c", 0.1335, 0.4082, 0.7449], ["Se", "4c", 0.1656, 0.6224, 0.2108], ["Se", "4c", 0.2049, 0.7743, 0.6659]]}}, "values": {"formation_energy_eV_per_atom": -0.822, "energy_above_hull_meV_per_atom": 0, "cohesive_energy_eV_per_atom": 3.67, "band_gap_eV": 1.61, "gap_is_direct": true, "least_direct_gap_eV": 1.61, "density_g_per_cm3": 4.66, "volume_Å3_per_atom": 29.9, "magnetic_order": "none", "dimensions_of_bonding": 3, "is_polar": true, "nearest_neighbours_Å": {"P–Se": 2.18, "Lu–Se": 2.79, "Cs–Se": 3.65}, "neighbours": {"Cs": "12 Se at 3.65 to 4.43 Å [2 more Se at 4.87 Å]", "Lu": "6 Se (2 at 2.79, 2 at 2.80 and 2 at 2.81 Å) [LuSe₆ octahedron, angles 80 to 109°]", "P": "4 Se (2 at 2.18, 1 at 2.19 and 1 at 2.31 Å)", "Se1": "2 P at 2.31 Å (103° apart) and 2 Cs at 3.65 Å", "Se2": "1 P at 2.18 Å, 1 Lu at 2.80 Å and 1 Cs at 3.71 Å", "Se3": "1 P at 2.19 Å, 1 Lu at 2.79 Å and 2 Cs at 3.88 and 4.22 Å", "Se4": "1 P at 2.18 Å, 1 Lu at 2.81 Å and 2 Cs at 3.90 and 4.43 Å"}, "shortest_distances_of_other_pairs_Å": {"Cs–P": 4.44}, "lowest_mixture_of_other_formulas": [{"formula": "LuPSe4", "space_group": "P2_1/c", "share_of_atoms": 0.545, "formation_energy_eV_per_atom": -0.926, "structure_is_by_analogy": true}, {"formula": "CsPSe3", "space_group": "P3_121", "share_of_atoms": 0.455, "formation_energy_eV_per_atom": -0.675, "structure_is_by_analogy": true}], "energy_above_that_mixture_meV_per_atom": -9}, "notes_on_the_results": {"notes": ["DFT reaches this structure both by itself and after a learned potential has taken the relaxation's first steps. No distortion of lower symmetry was looked for, except any that an order of spins or orbitals brings, so the crystal may be unstable against one.", "Through its 6 Se, Lu shares edges with 2 P, and corners with 2 P. Through its 4 Se, P shares an edge with 1 Lu, and corners with 1 Lu and 1 P (P–Se–P 103°). That count leaves out Cs.", "The formation energy is relative to bcc Cs, hcp Lu (ferromagnetic in r²SCAN+rVV10, unlike the real metal; the moments lower that metal by about 25 meV per Lu atom), black P (measured enthalpies usually start from red P or else from white P, which lies higher) and trigonal Se.", "No moments survive from a start with parallel spins.", "The band gap is direct, at Γ."], "on_the_method": {"known_error": "On compounds with a large volume per atom in our tests, it missed measured formation enthalpies by 0.06 eV per atom and volumes by 1.7% on average. Its competing phases and elements may have used any of our builds. Put on one zero, their energies agreed within 0.13 meV per atom in nine of ten, but about one magnetic run in fifty ended in another state."}}, "run_times": {"relaxation_and_ground_state": ["The learned potential PET-MAD, first guess at the structure, which DFT may not use (11 atoms): 13 s on 4 vCPUs (AMD EPYC).", "r²SCAN+rVV10 single point, 2 runs (11 atoms, 32 k-points, spin-polarised): 36 to 44 s each on 4 vCPUs (Intel Xeon).", "r²SCAN+rVV10 single point (11 atoms, 120 k-points): 15 s on 16 vCPUs (Intel Xeon).", "r²SCAN+rVV10 relaxation, 3 runs (11 atoms): from 10 s (36 k-points, 2 steps) to 33 s (32 k-points, 11 steps) on 16 vCPUs (Intel Xeon), summing to 64 s.", "r²SCAN+rVV10 single point with band energies (11 atoms, 36 k-points, bands at 72 k-points): 17 s on 16 vCPUs (Intel Xeon).", "r²SCAN+rVV10 single point with band energies (11 atoms, 36 k-points, bands at 5 k-points): 25 s on 4 vCPUs (Intel Xeon).", "Together these used 33 vCPU-minutes."]}}